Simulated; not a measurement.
{"formula": "C10H8ClN3O4", "space_group": "P-1", "property": "relaxed structure and formation energy", "method": {"name": "r²SCAN+rVV10", "program": "dft", "known_error": "On molecular and organic crystals with hydrogen in our tests, none with a Hubbard U, it put 14 formation energies 0.1 eV per atom below their measured enthalpies, and made volumes 5% too small, on average. Its competing phases and elements may have used any of our builds. Put on one zero, their energies agreed within 0.13 meV per atom in nine of ten, but about one magnetic run in fifty ended in another state."}, "notes": ["A learned potential took the relaxation's first steps, and DFT finished it. No distortion of lower symmetry was looked for, except any that an order of spins or orbitals brings, so the crystal may be unstable against one.", "The hull is built from a list of measured and predicted phases of these elements, in the same method. Most of those were relaxed by a learned potential and then loosely by DFT, which in a few left the potential's cell as it was.", "The formation energy leaves out zero-point energy, which matters with so much hydrogen.", "The cohesive energy is relative to free atoms, and not to free molecules.", "An organic compound can lie far above the hull and still keep, since its bonds change only over high barriers.", "The groups are judged by their atoms' distances, and leave out bonds to metals.", "A label such as C1 counts that element's sites, in the structure's order.", "The formation energy is relative to graphite, H₂ molecules, O₂ molecules, N₂ molecules and Cl₂ molecules.", "Our list of phases has no other structure of this formula, so none was compared."], "caution": "Some of these results are doubtful; see the notes after them.", "values": {"formation_energy_eV_per_atom": -0.189, "energy_above_hull_meV_per_atom": 403, "cohesive_energy_eV_per_atom": 4.92, "band_gap_eV": 1.99, "gap_is_direct": false, "least_direct_gap_eV": 2.0, "density_g_per_cm3": 1.69, "volume_Å3_per_atom": 10.21, "magnetic_order": "none", "covalent_groups_of_non_metals_per_formula_unit": {"C10H8ClN3O4": 1}, "dimensions_of_bonding": 0, "is_polar": false, "nearest_neighbours_Å": {"C–H": 1.08, "C–O": 1.22, "O–N": 1.24, "C–N": 1.29, "C–C": 1.37, "C–Cl": 1.69}, "neighbours": {"C1 and C8": "1 H at 1.08 Å and 2 C at 1.37 to 1.41 Å (C–C–C 107 to 118°)", "C2 and C4": "1 N at 1.36 to 1.40 Å and 2 C at 1.38 to 1.49 Å", "C3": "1 H at 1.09 Å and 2 N at 1.29 and 1.37 Å (N–C–N 122°)", "C5": "2 O at 1.22 and 1.33 Å (125° apart) and 1 C at 1.49 Å", "C6": "2 C at 1.40 and 1.41 Å and 1 N at 1.40 Å", "C7": "1 C at 1.37 Å, 1 N at 1.39 Å (C–C–N 109°) and 1 Cl at 1.69 Å", "C9": "2 H at 1.09 Å (109° apart), 1 O at 1.45 Å and 1 C at 1.50 Å (O–C–C 108°)", "C10": "3 H at 1.09 Å and 1 C at 1.50 Å", "H1, H2, H3, H4, H5, H6, H7 and H8": "1 C at 1.08 to 1.09 Å", "O1 and O4": "1 N at 1.24 Å", "O2": "2 C at 1.33 and 1.45 Å (116° apart)", "O3": "1 C at 1.22 Å", "N1": "2 C at 1.29 and 1.36 Å (119° apart)", "N2": "3 C (1 at 1.37, 1 at 1.39 and 1 at 1.40 Å)", "N3": "2 O at 1.24 Å (124° apart) and 1 C at 1.40 Å", "Cl": "1 C at 1.69 Å"}, "lowest_mixture_of_other_formulas": [{"formula": "C", "share_of_atoms": 0.288}, {"formula": "NH4Cl", "space_group": "P-43m", "share_of_atoms": 0.231, "formation_energy_eV_per_atom": -0.706, "structure_is_from": "the Materials Project"}, {"formula": "C3H3O3N3", "space_group": "C2/c", "share_of_atoms": 0.231, "formation_energy_eV_per_atom": -0.711, "structure_is_from": "the Materials Project"}, {"formula": "NH4HCO3", "space_group": "Pccn", "share_of_atoms": 0.192, "formation_energy_eV_per_atom": -0.965, "structure_is_from": "the Materials Project"}, {"formula": "CO2", "space_group": "Pa-3", "share_of_atoms": 0.058, "formation_energy_eV_per_atom": -1.384, "structure_is_from": "the Materials Project"}], "energy_above_that_mixture_meV_per_atom": 403}, "structure": {"cell": {"a": 6.215, "b": 7.615, "c": 12.516, "alpha": 94.16, "beta": 101.1, "gamma": 112.26}, "sites": [["C", "2i", 0.0217, 0.2532, 0.2387], ["C", "2i", 0.0418, 0.9135, 0.7163], ["C", "2i", 0.1085, 0.2454, 0.4616], ["C", "2i", 0.1379, 0.4267, 0.3111], ["C", "2i", 0.166, 0.1068, 0.7863], ["C", "2i", 0.2337, 0.622, 0.3028], ["C", "2i", 0.2957, 0.6038, 0.4824], ["C", "2i", 0.3314, 0.7314, 0.4091], ["C", "2i", 0.3368, 0.2735, 0.9685], ["C", "2i", 0.4333, 0.2282, 0.0778], ["H", "2i", 0.0148, 0.7466, 0.8491], ["H", "2i", 0.1447, 0.2477, 0.5504], ["H", "2i", 0.2113, 0.3413, 0.9728], ["H", "2i", 0.2903, 0.1323, 0.1107], ["H", "2i", 0.417, 0.8858, 0.4276], ["H", "2i", 0.445, 0.8415, 0.9305], ["H", "2i", 0.4797, 0.3641, 0.9336], ["H", "2i", 0.5323, 0.3622, 0.1362], ["O", "2i", 0.1422, 0.5876, 0.1159], ["O", "2i", 0.208, 0.0929, 0.8928], ["O", "2i", 0.2215, 0.2566, 0.7492], ["O", "2i", 0.3278, 0.876, 0.2116], ["N", "2i", -0.0022, 0.9159, 0.6057], ["N", "2i", 0.1789, 0.4185, 0.4243], ["N", "2i", 0.2343, 0.6993, 0.2044], ["Cl", "2i", 0.3717, 0.6459, 0.622]], "relaxed_in": "r²SCAN+rVV10", "before_relaxation": {"source": "a measured one from the Crystallography Open Database", "space_group": "P-1", "cell": {"a": 6.339, "b": 7.706, "c": 12.819, "alpha": 93.16, "beta": 102.78, "gamma": 113.26}, "sites": [["C", "2i", 0.0106, 0.253, 0.2423], ["C", "2i", 0.051, 0.9114, 0.7147], ["C", "2i", 0.1046, 0.242, 0.4613], ["C", "2i", 0.1302, 0.426, 0.314], ["C", "2i", 0.1771, 0.1045, 0.7841], ["C", "2i", 0.2246, 0.6197, 0.3078], ["C", "2i", 0.2934, 0.6, 0.4831], ["C", "2i", 0.3258, 0.7268, 0.4124], ["C", "2i", 0.3436, 0.2668, 0.9648], ["C", "2i", 0.4108, 0.2172, 0.0743], ["H", "2i", 0.0263, 0.7494, 0.8339], ["H", "2i", 0.1376, 0.2395, 0.537], ["H", "2i", 0.2387, 0.3339, 0.9642], ["H", "2i", 0.267, 0.1314, 0.0927], ["H", "2i", 0.4023, 0.8623, 0.4302], ["H", "2i", 0.4828, 0.8468, 0.9259], ["H", "2i", 0.4877, 0.3516, 0.9446], ["H", "2i", 0.4924, 0.3342, 0.128], ["O", "2i", 0.131, 0.5896, 0.1236], ["O", "2i", 0.2192, 0.0878, 0.8887], ["O", "2i", 0.2328, 0.2529, 0.7488], ["O", "2i", 0.3125, 0.8737, 0.2193], ["N", "2i", 0.0046, 0.9178, 0.6052], ["N", "2i", 0.1746, 0.4163, 0.4249], ["N", "2i", 0.2227, 0.6988, 0.2096], ["Cl", "2i", 0.3726, 0.6379, 0.6208]]}}, "measured": ["Measured at 120 K: a = 6.339 Å, b = 7.706 Å, c = 12.819 Å, α = 93.16°, β = 102.78° and γ = 113.26° (Baumann et al., Organic & biomolecular chemistry, 2015; COD 7154352). The relaxed volume is 4.1% smaller. In the measured cell, the relaxed fractional coordinates put every atom but H within 0.15 Å of its measured place, and every H within 0.26 Å. A measured place of H is often rough, above all where it was found with X-rays, which hardly see H and put it too near the atom that it is bonded to."], "notes_on_the_results": {"notes": ["The strongest bonds, judged by their lengths, form separate C₁₀H₈O₄N₃Cl groups, and the shortest contact between those is H–H at 2.20 Å. Between atoms other than H it is O–O at 3.00 Å.", "No moments survive from a start with parallel spins.", "The band gap is indirect, from Γ to the zone-boundary point k = (0, 0, 0.5). At their nearest, the two edges' k-points lie 0.26 Å⁻¹ apart. The least direct gap lies at the zone-boundary point k = (0, 0, 0.5). Here k is in the reciprocal axes of the conventional cell.", "In our tests on crystals of molecules, so narrow a gap in r²SCAN+rVV10 was typically 25 to 40% narrower than HSE06's, which may itself be too narrow."]}, "run_times": {"relaxation_and_ground_state": ["The learned potential PET-MAD, first guess at the structure, which DFT may not use (52 atoms): 28 s on 4 vCPUs (AMD EPYC).", "r²SCAN+rVV10 single point (52 atoms, 18 k-points, spin-polarised): 18 s on 16 vCPUs (Intel Xeon).", "r²SCAN+rVV10 relaxation, 3 runs (52 atoms): from 11 s (18 k-points, 2 steps) to 73 s (18 k-points, 18 steps) on 16 vCPUs (Intel Xeon), summing to 1.8 min.", "r²SCAN+rVV10 single point with band energies, 2 runs (52 atoms, 18 k-points): 13 s (bands at 16 k-points) and 22 s (bands at 81 k-points) on 16 vCPUs (Intel Xeon).", "Together these used 44 vCPU-minutes."]}}